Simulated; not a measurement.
{"stack_from_the_bottom_up": "Cu(111) | Al3Li(111)", "subject": "The electrical resistance and the adhesion of a clean, sharp join of two conductors, as at the floor of a via in a chip's wiring.", "series": ["Sharp joins with Cu(111) (what changes is the other conductor, and with it the match of the lattices)", "Sharp joins with Al3Li(111) (what changes is the other conductor, and with it the match of the lattices)"], "method": {"structure": "Plane-wave PAW r²SCAN in our DFT code, at 0 K, with a smooth cutoff centred on 450 eV and no spin–orbit coupling. The slab has 174 atoms and 108 Å², with vacuum beyond it and a dipole correction. Its crystals share one plane lattice, at which each bulk was relaxed along the normal. Each lead's outer planes keep that bulk's spacing, and the upper ones move as one block. The rest was relaxed with 8 k-points in the plane and 0.2 eV of Gaussian smearing, without spin.", "search": "The learned potentials PET-MAD-XS and PET-MAD proposed forms, in 360 relaxations and short anneals. Those varied each crystal's translation and twin, and the number of each lead's atoms at its face (by whole formula units), which come from or go to its bulk. 2 of 2 independent searches ended within 0.01 J/m² of PET-MAD's lowest. r²SCAN relaxed 7 forms, and the lowest that kept both leads' crystals whole is given, whose start PET-MAD had put 0.17 J/m² over its own. The faces, their terminations and orientation, and the repeat were chosen, and not searched. The interfaces were kept sharp, so mixing and reaction weren't tried.", "resistance": "Landauer transmission at zero bias between two semi-infinite perfect crystals, from plane-wave PAW DFT in our DFT code, in r²SCAN, PBEsol and LAK (the meta-GGA of Lebeda, Aschebrock and Kümmel), all on one structure. The junction's potential comes from a slab of 333 atoms, with about 15 Å or more of each crystal, k-points that span 38 Å or more, a Gaussian smearing of 0.1 eV and no search for lower electronic states. Each crystal's potential comes from a bulk run of its own. The plane waves fade out smoothly around 450 eV in r²SCAN, 360 eV in PBEsol and 570 eV in LAK. The conductance per area, G, is averaged over the electrons' energies at 300 K, with the atoms at rest, and is summed over 52 inequivalent k-points in r²SCAN, on a fixed mesh of 10×10. With G₁ and G₂ the perfect crystals' ballistic conductances, the specific resistance is 1/G − (1/G₁ + 1/G₂)/2, a formula that takes the arriving electrons' directions to be randomised. 1 fΩ m² is 10⁻¹⁵ Ω m².", "adhesion": "The work of adhesion parts two materials. A bare lead is left with a perfect, pure face, for which any atoms come from or go to its bulk. Each half keeps the stack's plane lattice, and was shaken and relaxed by r²SCAN, with no search for reconstructions. The energies are single points with 16 k-points and 0.15 eV of smearing, extrapolated to none, each with a search for lower electronic states, which tries other magnetic orders in r²SCAN only. PBEsol and RPBE use r²SCAN's structures, scaled evenly to their own mean volume of the two leads."}, "checks_and_errors": {"resistance": "This method missed its lab check. On sharp joins of 27 pairs of elemental metals, the main method differed from the resistances measured in cold, mostly sputtered multilayers by a factor of 1.8 on average, with 16 too high, and several off by over threefold. A magnet counted by a quarter of the sum of its two spins' resistances. Without the 4 pairs that mix most in those samples the mean factor was 1.6. Where two pairs' measurements differ by over 75%, it ordered them rightly 83% of the time. Through a layer of h-BN it was many orders of magnitude under the one measurement, whose transferred sheet may not have been in clean contact. We found no usable measurement for a conducting liner, a residue or a compound's join. As a second code, SIESTA with TBtrans repeated 88 of our smaller junctions in PBEsol, on the same structures and by the same formula. Of those, 53 had a liner or residue, and 81 were drawn at random. It gave no result on 2 more. It hadn't finished 2 more. Our DFT code's whole resistance differed from SIESTA's by a median 1.9%, and by at most 17%.", "adhesion": "Works of adhesion missed our lab check, on 12 similar pairs, nearly all with Cu. Clean cells at 0 K differed from the measurements, most of which were made hot, by 99% of their size on average (10 too high).", "our_tests_of_these_stacks": "In 12 stacks, longer leads with refined k-points moved the resistance by under 4%, but by 9% through graphene. In eight, denser k-points moved the work by under 1%. Relaxing 4 Å more of each lead moved the work by up to 3%, and the resistance by up to 4% in six joins and by 5, 9 and 21% through three crystalline films. In 12 joins drawn at random, a search of twice the effort from another seed found a form over 0.01 J/m² lower once, by 0.02 J/m². Another orientation can change both values far more. ", "limits": "A real join is often rough, mixed or contaminated. A small repeat has no widely spaced misfit dislocations, and fixes the crystals' orientation and strain."}, "layers_in_r²SCAN": {"lower Cu": {"crystal": "fcc", "surface_cells": 19, "principal_strains_in_the_plane_percent": [1.3, 1.3], "strain_along_the_normal_percent": -1.0}, "upper Al3Li": {"crystal": "L12", "surface_cells": 4, "principal_strains_in_the_plane_percent": [-1.3, -1.3], "strain_along_the_normal_percent": 0.8, "least_angle_between_its_closest_rows_and_those_of_the_crystal_below_deg": 23}, "atoms_added_to_the_lower_and_the_upper_lead's_perfect_face": [-1, 0]}, "resistance": {"by_method": {"r²SCAN": {"specific_resistance_fOhm_m2": 0.475, "conductance_per_fOhm_m2": 0.6842, "perfect_crystal's_ballistic_conductance_per_fOhm_m2": {"lower Cu": 1.1, "upper Al3Li": 0.937}, "percent_of_channels_reflected": {"lower Cu": 38.0, "upper Al3Li": 27.0}, "percent_that_must_reflect_for_want_of_a_channel_at_the_same_wavevector_of_this_cell": {"lower Cu": 16.0, "upper Al3Li": 1.0}, "change_in_the_resistance_on_every_other_k_point_percent": -1.6}, "PBEsol": {"specific_resistance_fOhm_m2": 0.447, "conductance_per_fOhm_m2": 0.7013, "perfect_crystal's_ballistic_conductance_per_fOhm_m2": {"lower Cu": 1.1, "upper Al3Li": 0.952}, "percent_of_channels_reflected": {"lower Cu": 36.4, "upper Al3Li": 26.3}, "percent_that_must_reflect_for_want_of_a_channel_at_the_same_wavevector_of_this_cell": {"lower Cu": 15.0, "upper Al3Li": 1.0}, "change_in_the_resistance_on_every_other_k_point_percent": -2.7}, "LAK": {"specific_resistance_fOhm_m2": 0.504, "conductance_per_fOhm_m2": 0.6651, "perfect_crystal's_ballistic_conductance_per_fOhm_m2": {"lower Cu": 1.1, "upper Al3Li": 0.914}, "percent_of_channels_reflected": {"lower Cu": 39.8, "upper Al3Li": 27.2}, "percent_that_must_reflect_for_want_of_a_channel_at_the_same_wavevector_of_this_cell": {"lower Cu": 18.0, "upper Al3Li": 1.0}, "change_in_the_resistance_on_every_other_k_point_percent": -0.3}}, "range_across_methods_as_percent_of_their_mean": 12.0, "what_it_adds_to_a_via_of_10_by_10_nm_in_r²SCAN_ohm": 4.75, "specific_resistance_if_the_join_scattered_every_electron_at_random_from_r²SCAN's_leads_fOhm_m2": 0.987}, "adhesion": {"lower Cu | upper Al3Li": {"work_of_adhesion_J_m2": {"r²SCAN": 2.39, "PBEsol": 2.52, "RPBE": 1.83}, "work_functions_of_the_parted_faces_in_r²SCAN_eV": {"lower half": 4.79, "upper half": 3.98}}}, "other_low_forms": [{"r²SCAN_energy_over_the_given_form_J_m2": 0.032, "atoms_added_to_the_lower_and_the_upper_lead's_perfect_face": [0, 0], "r²SCAN_specific_resistance_fOhm_m2": 0.457}], "bonds_and_charges_in_r²SCAN": {"lower Cu | upper Al3Li": {"about": "The upper Al3Li's first layer here also takes in atoms from beneath its outermost ones, and the spacing counts from the mean height of them all.", "their_ranges_of_heights_A": [0.16, 1.62], "pairs_of_the_two_materials": {"Cu-Li": {"shortest_A": 2.51, "within_3.12_A": {"per_nm2": 19.4, "mean_A": 2.78}}, "Cu-Al": {"shortest_A": 2.37, "within_3.04_A": {"per_nm2": 33.3, "mean_A": 2.64}}}, "atoms_at_the_interface": {"lower Cu": {"Cu": {"atoms": 18, "mean_bader_charge_e": -0.39}}, "upper Al3Li": {"Li": {"atoms": 4, "mean_bader_charge_e": 0.85}, "Al": {"atoms": 12, "mean_bader_charge_e": 0.29}}}}, "the leads' deeper relaxed planes": {"lower Cu": {"Cu": {"atoms": 38, "mean_bader_charge_e": 0.0}}, "upper Al3Li": {"Li": {"atoms": 8, "mean_bader_charge_e": 0.84}, "Al": {"atoms": 24, "mean_bader_charge_e": -0.26}}}, "net_bader_charge_e_per_nm2": {"lower Cu": -6.6, "upper Al3Li": 6.6}}, "notes": ["In DFT's relaxation some atoms moved beyond the bounds that the search had kept, so a layer is partly rebuilt or mixed."], "structure": {"about": "The relaxed slab. Its first 38 atoms and its next 32 are perfect crystal, which the lower and the upper lead continue.", "cell_A": [[11.1686, 0.0, 0.0], [-5.5843, 9.6723, 0.0], [0.0, 0.0, 33.0]], "atoms_A": [["Cu", 0.294, 8.994, 8.545], ["Cu", 2.351, 7.466, 8.545], ["Cu", 4.409, 5.939, 8.545], ["Cu", 6.466, 4.412, 8.545], ["Cu", 8.523, 2.885, 8.545], ["Cu", -0.588, 1.358, 8.545], ["Cu", -4.115, 9.503, 8.545], ["Cu", -2.057, 7.975, 8.545], ["Cu", 0.0, 6.448, 8.545], ["Cu", 2.057, 4.921, 8.545], ["Cu", 4.115, 3.394, 8.545], ["Cu", 6.172, 1.867, 8.545], ["Cu", 8.23, 0.339, 8.545], ["Cu", 4.703, 8.484, 8.545], ["Cu", 6.76, 6.957, 8.545], ["Cu", -2.351, 5.43, 8.545], ["Cu", -0.294, 3.903, 8.545], ["Cu", 1.763, 2.376, 8.545], ["Cu", 3.821, 0.848, 8.545], ["Cu", 1.763, 8.824, 6.5], ["Cu", 3.821, 7.297, 6.5], ["Cu", 5.878, 5.769, 6.5], ["Cu", 7.936, 4.242, 6.5], ["Cu", -1.176, 2.715, 6.5], ["Cu", 0.882, 1.188, 6.5], ["Cu", -2.645, 9.333, 6.5], ["Cu", -0.588, 7.806, 6.5], ["Cu", 1.47, 6.279, 6.5], ["Cu", 3.527, 4.751, 6.5], ["Cu", 5.584, 3.224, 6.5], ["Cu", 7.642, 1.697, 6.5], ["Cu", 9.699, 0.17, 6.5], ["Cu", 6.172, 8.315, 6.5], ["Cu", -2.939, 6.788, 6.5], ["Cu", -0.882, 5.26, 6.5], ["Cu", 1.176, 3.733, 6.5], ["Cu", 3.233, 2.206, 6.5], ["Cu", 5.29, 0.679, 6.5], ["Li", 5.909, 8.999, 23.713], ["Li", 0.324, 8.999, 23.713], ["Li", 3.116, 4.163, 23.713], ["Li", 8.701, 4.163, 23.713], ["Al", 3.116, 8.999, 23.713], ["Al", -2.468, 8.999, 23.713], ["Al", 0.324, 4.163, 23.713], ["Al", 5.909, 4.163, 23.713], ["Al", 1.72, 1.745, 23.713], ["Al", 7.305, 1.745, 23.713], ["Al", 4.513, 6.581, 23.713], ["Al", -1.072, 6.581, 23.713], ["Al", 10.097, 1.745, 23.713], ["Al", 4.513, 1.745, 23.713], ["Al", 1.72, 6.581, 23.713], ["Al", 7.305, 6.581, 23.713], ["Li", 3.116, 0.939, 26.041], ["Li", 8.701, 0.939, 26.041], ["Li", 5.909, 5.775, 26.041], ["Li", 0.324, 5.775, 26.041], ["Al", 0.324, 0.939, 26.041], ["Al", 5.909, 0.939, 26.041], ["Al", 3.116, 5.775, 26.041], ["Al", -2.468, 5.775, 26.041], ["Al", 4.513, 3.357, 26.041], ["Al", -1.072, 3.357, 26.041], ["Al", -3.864, 8.193, 26.041], ["Al", 1.72, 8.193, 26.041], ["Al", 1.72, 3.357, 26.041], ["Al", 7.305, 3.357, 26.041], ["Al", 4.513, 8.193, 26.041], ["Al", -1.072, 8.193, 26.041], ["Cu", -4.068, 9.537, 14.712], ["Cu", -2.092, 7.908, 14.723], ["Cu", 0.057, 6.409, 14.704], ["Cu", 2.018, 4.966, 14.713], ["Cu", 4.151, 3.364, 14.727], ["Cu", 6.119, 1.945, 14.715], ["Cu", 8.24, 0.43, 14.702], ["Cu", 4.645, 8.492, 14.728], ["Cu", 6.6, 7.058, 14.577], ["Cu", -2.335, 5.495, 14.728], ["Cu", -0.442, 3.843, 14.589], ["Cu", 1.77, 2.551, 14.589], ["Cu", 3.75, 0.834, 14.708], ["Cu", 2.434, 7.495, 14.712], ["Cu", 4.408, 5.78, 14.568], ["Cu", 6.61, 4.516, 14.568], ["Cu", 8.513, 2.851, 14.709], ["Cu", -0.454, 1.282, 14.579], ["Cu", -2.632, 9.319, 12.645], ["Cu", -0.585, 7.828, 12.694], ["Cu", 1.479, 6.322, 12.643], ["Cu", 3.477, 4.71, 12.604], ["Cu", 5.59, 3.259, 12.624], ["Cu", 7.603, 1.712, 12.642], ["Cu", 9.663, 0.169, 12.616], ["Cu", 6.143, 8.395, 12.605], ["Cu", -2.969, 6.802, 12.629], ["Cu", -0.886, 5.305, 12.621], ["Cu", 1.135, 3.781, 12.585], ["Cu", 3.256, 2.201, 12.622], ["Cu", 5.286, 0.681, 12.69], ["Cu", 1.746, 8.842, 12.69], ["Cu", 3.828, 7.292, 12.623], ["Cu", 5.873, 5.786, 12.542], ["Cu", 7.997, 4.249, 12.601], ["Cu", -1.193, 2.683, 12.584], ["Cu", 0.925, 1.22, 12.581], ["Cu", -1.17, 9.167, 10.604], ["Cu", 0.876, 7.653, 10.604], ["Cu", 2.936, 6.11, 10.583], ["Cu", 4.986, 4.578, 10.567], ["Cu", 7.056, 3.065, 10.581], ["Cu", 9.088, 1.528, 10.574], ["Cu", -0.016, 0.022, 10.569], ["Cu", -3.533, 8.156, 10.584], ["Cu", -1.473, 6.639, 10.587], ["Cu", 0.589, 5.118, 10.574], ["Cu", 2.636, 3.55, 10.569], ["Cu", 4.714, 2.036, 10.586], ["Cu", 6.751, 0.511, 10.603], ["Cu", 3.218, 8.653, 10.584], ["Cu", 5.284, 7.148, 10.565], ["Cu", 7.36, 5.607, 10.565], ["Cu", -1.745, 4.084, 10.568], ["Cu", 0.291, 2.553, 10.562], ["Cu", 2.366, 1.012, 10.574], ["Li", 8.682, 4.173, 16.854], ["Li", 3.096, 4.174, 16.856], ["Li", 0.295, 9.006, 15.239], ["Li", 5.886, 9.007, 16.855], ["Al", 5.774, 4.158, 16.755], ["Al", 0.426, 4.19, 16.768], ["Al", -2.453, 9.079, 16.803], ["Al", 3.047, 8.954, 16.798], ["Al", -1.122, 6.659, 16.802], ["Al", 4.537, 6.698, 16.751], ["Al", 7.322, 1.691, 16.797], ["Al", 1.654, 1.642, 16.772], ["Al", 7.352, 6.504, 16.756], ["Al", 1.619, 6.589, 16.796], ["Al", 4.558, 1.747, 16.8], ["Al", 10.0, 1.85, 16.765], ["Li", 0.305, 5.788, 19.093], ["Li", 5.891, 5.782, 19.06], ["Li", 8.679, 0.939, 19.092], ["Li", 3.106, 0.946, 19.097], ["Al", -2.477, 5.794, 19.101], ["Al", 3.099, 5.795, 19.073], ["Al", 5.901, 0.936, 19.065], ["Al", 0.278, 0.962, 19.093], ["Al", 1.684, 8.196, 19.058], ["Al", -3.874, 8.194, 19.071], ["Al", -1.064, 3.378, 19.089], ["Al", 4.497, 3.348, 19.097], ["Al", -1.089, 8.22, 19.07], ["Al", 4.478, 8.207, 19.099], ["Al", 7.276, 3.36, 19.076], ["Al", 1.701, 3.337, 19.095], ["Li", 3.099, 7.389, 21.379], ["Li", -2.481, 7.396, 21.382], ["Li", 0.312, 2.555, 21.391], ["Li", 5.9, 2.553, 21.381], ["Al", 0.311, 7.393, 21.401], ["Al", 5.893, 7.39, 21.396], ["Al", 8.69, 2.558, 21.396], ["Al", 3.105, 2.555, 21.405], ["Al", 10.084, 0.136, 21.405], ["Al", 4.503, 0.136, 21.401], ["Al", 1.711, 4.97, 21.396], ["Al", 7.294, 4.975, 21.398], ["Al", 7.292, 0.135, 21.399], ["Al", 1.706, 0.136, 21.394], ["Al", -1.083, 4.972, 21.404], ["Al", 4.503, 4.971, 21.395]]}, "run_times": ["r²SCAN relaxation of a bulk crystal, in our DFT code (1 atoms): 5 s on 8 vCPUs (AMD EPYC).", "r²SCAN relaxation of a bulk crystal, in our DFT code (4 atoms): 7 s on 16 vCPUs (AMD EPYC).", "r²SCAN relaxation of the bulk crystals on their common plane lattice, in our DFT code (4 atoms): 20 s on 16 vCPUs (AMD EPYC).", "search for the stack's forms with the learned potentials PET-MAD-XS and PET-MAD, 2 runs (175 atoms): 621 to 656 s each on 16 vCPUs (AMD EPYC).", "r²SCAN relaxation of the stack, in our DFT code, 7 runs (171 to 176 atoms): 115 to 3,315 s each on 32 vCPUs (AMD EPYC, Intel Xeon).", "r²SCAN single point of a strained bulk crystal, in our DFT code, 2 runs (1 to 4 atoms): 22 to 23 s each on 16 vCPUs (AMD EPYC, Intel Xeon).", "r²SCAN single point, in our DFT code, 2 runs (174 to 175 atoms): 1,609 to 1,701 s each on 32 vCPUs (AMD EPYC 9755, Intel Xeon).", "r²SCAN relaxation of one of the parted halves, in our DFT code, 2 runs (80 to 95 atoms): 56 to 133 s each on 16 vCPUs (Intel Xeon, Intel Xeon 6975P-C).", "r²SCAN single point, in our DFT code, 2 runs (80 to 95 atoms): 132 to 623 s each on 16 vCPUs (AMD EPYC).", "PBEsol relaxation of a bulk crystal, in our DFT code (1 atoms): 5 s on 8 vCPUs (AMD EPYC).", "PBEsol relaxation of a bulk crystal, in our DFT code (4 atoms): 10 s on 16 vCPUs (Intel Xeon 6975P-C).", "PBEsol single point, in our DFT code, 2 runs (80 to 95 atoms): 91 to 798 s each on 16 vCPUs (AMD EPYC).", "RPBE relaxation of a bulk crystal, in our DFT code (1 atoms): 5 s on 8 vCPUs (AMD EPYC).", "RPBE relaxation of a bulk crystal, in our DFT code (4 atoms): 19 s on 16 vCPUs (Intel Xeon).", "RPBE single point, in our DFT code, 2 runs (80 to 95 atoms): 88 to 1,629 s each on 16 vCPUs (AMD EPYC 9R45, Intel Xeon).", "PBEsol single point, in our DFT code (174 atoms): 31 s on one H100.", "RPBE single point, in our DFT code (174 atoms): 37 s on one H100.", "PBEsol single point of a strained bulk crystal, in our DFT code (1 atoms): 11 s on 16 vCPUs (AMD EPYC).", "RPBE single point of a strained bulk crystal, in our DFT code (1 atoms): 14 s on 16 vCPUs (Intel Xeon 6975P-C).", "r²SCAN transmission in our DFT code, 2 runs (333 to 334 atoms): 175 to 187 s each on one H100.", "PBEsol transmission in our DFT code (333 atoms): 127 s on one H100.", "LAK transmission in our DFT code (333 atoms): 258 s on one H100."]}